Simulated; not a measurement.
{"material": "amorphous Y₀.₆B₀.₄O₁.₅ on 4H-SiC", "family": "amorphous insulators on GaN and silicon carbide", "design": {"channel": "4H-SiC", "host": "Y", "guest": "B", "share": 0.4, "nitrogen": 0}, "what": "one periodic stack of amorphous Y₀.₆B₀.₄O₁.₅ and 4H-SiC(0001), with two interfaces", "formula": "Y24B16C120H24O72Si120", "method": "Quenched from the melt with the learned potential PET-MAD, and partly relaxed in r²SCAN with the channel's inner planes held. The barriers use this stack's line-up, HSE06 edges for the channel, and dielectric-dependent PBE0 edges for the vibrating glass. The channel is two mirrored halves, whose backs are capped with hydrogen and face each other across a gap.", "check_against_measurements": {"summary": "Barriers for holes were compared with 18 photoemission values from three groups, mostly of simple oxides on GaN. A change of insulator within one group's values was 0.63 eV off, against 1.03 eV for predicting no change, but among the metal oxides alone it was hardly better than predicting no change. Barriers for electrons failed the same check (1.6 eV off, no better than no change), and oxynitrides, the interface's own dipole and the other properties are unchecked.", "properties": {"barrier for holes": {"bar": "missed, with an error in a change of 0.63 eV, where 0.5 was allowed and predicting no change gives 1.03", "least_change_taken_as_resolved": "0.65 eV"}}, "failed": {"barrier for electrons": "an error in a change of 1.63 eV, against a bar of 0.50 and 1.60 for predicting no change"}}, "known_limit": "Against 12 measured cases on GaN and SiC, ten of this method's conduction edges were within about 0.8 eV, as often high as low. MgO's was about 3 eV too low, and that of an oxide of Al and Ti 1.5 eV too high. So a change in the barrier for electrons between insulators was no better than predicting none.", "caveats": ["By our own rule, a cell is partly crystallised if its cations' strongest Bragg peak is over half a perfect crystal's. Glassy ones have 0.15 to 0.4 of it, and some lie between.", "The hybrid's gaps of these glasses can miss those of real films by about 2 eV either way. Silica's is 9.9 eV against a measured 8.9 (Afanas'ev and Stesmans, 2000), and MgO's barriers on GaN are 2.3 eV for holes and 0.1 for electrons, against a measured 1.2 and 2.8 (Supardan and colleagues, 2019)."], "quench_ps": 13.8, "partly_crystallised": false, "strongest_bragg_peak_of_the_cations": 0.203, "barriers_ev": {"electrons": 1.648, "holes": 2.034}, "r2scan_gap_at_one_k_point_ev": 2.344, "largest_force_left_ev_angstrom": 0.103, "structure_from_learned_potential": {"lattice_angstrom": [[9.228, 5.328, 0.0], [-9.228, 5.328, 0.0], [0.0, 0.0, 44.71]], "sites_fractional": [["Si", 0.9965, 0.4995, 0.6138], ["Si", 0.1592, 0.8308, 0.6151], ["Si", 0.0066, 0.0073, 0.6137], ["Si", 0.1641, 0.3296, 0.6122], ["Si", 0.3341, 0.6704, 0.6084], ["Si", 0.3304, 0.1705, 0.6129], ["Si", 0.5008, 0.5031, 0.6113], ["Si", 0.6691, 0.8366, 0.6109], ["Si", 0.4918, 0.9926, 0.6129], ["Si", 0.663, 0.3327, 0.6164], ["Si", 0.825, 0.6642, 0.6114], ["Si", 0.8236, 0.1557, 0.6151], ["C", 0.1629, 0.6666, 0.5986], ["C", 0.3281, 0.9994, 0.6002], ["C", 0.1672, 0.1685, 0.5972], ["C", 0.3305, 0.499, 0.5988], ["C", 0.502, 0.8355, 0.5968], ["C", 0.4997, 0.3341, 0.5995], ["C", 0.6638, 0.6686, 0.5971], ["C", 0.8371, 0.0016, 0.5986], ["C", 0.6611, 0.1639, 0.6012], ["C", 0.8294, 0.4978, 0.5996], ["C", 0.9954, 0.8334, 0.6002], ["C", 0.9939, 0.3288, 0.601], ["Si", 0.1652, 0.6669, 0.5565], ["Si", 0.3322, 0.9999, 0.5573], ["Si", 0.1666, 0.1668, 0.556], ["Si", 0.3327, 0.4991, 0.5562], ["Si", 0.5009, 0.8345, 0.5555], ["Si", 0.5004, 0.3331, 0.557], ["Si", 0.6664, 0.6672, 0.5556], ["Si", 0.8347, 0.0009, 0.5566], ["Si", 0.6656, 0.1665, 0.5577], ["Si", 0.8324, 0.499, 0.5571], ["Si", 0.9994, 0.8336, 0.5571], ["Si", 0.9981, 0.3318, 0.5574], ["C", 0.1667, 0.5, 0.5427], ["C", 0.3333, 0.8333, 0.5427], ["C", 0.1667, 1.0, 0.5427], ["C", 0.3333, 0.3333, 0.5427], ["C", 0.5, 0.6667, 0.5427], ["C", 0.5, 0.1667, 0.5427], ["C", 0.6667, 0.5, 0.5427], ["C", 0.8333, 0.8333, 0.5427], ["C", 0.6667, 1.0, 0.5427], ["C", 0.8333, 0.3333, 0.5427], ["C", 0.0, 0.6667, 0.5427], ["C", 0.0, 0.1667, 0.5427], ["Si", 0.1667, 0.5, 0.5003], ["Si", 0.3333, 0.8333, 0.5003], ["Si", 0.1667, 1.0, 0.5003], ["Si", 0.3333, 0.3333, 0.5003], ["Si", 0.5, 0.6667, 0.5003], ["Si", 0.5, 0.1667, 0.5003], ["Si", 0.6667, 0.5, 0.5003], ["Si", 0.8333, 0.8333, 0.5003], ["Si", 0.6667, 1.0, 0.5003], ["Si", 0.8333, 0.3333, 0.5003], ["Si", 0.0, 0.6667, 0.5003], ["Si", 0.0, 0.1667, 0.5003], ["C", 0.1667, 0.6667, 0.4862], ["C", 0.3333, 0.0, 0.4862], ["C", 0.1667, 0.1667, 0.4862], ["C", 0.3333, 0.5, 0.4862], ["C", 0.5, 0.8333, 0.4862], ["C", 0.5, 0.3333, 0.4862], ["C", 0.6667, 0.6667, 0.4862], ["C", 0.8333, 0.0, 0.4862], ["C", 0.6667, 0.1667, 0.4862], ["C", 0.8333, 0.5, 0.4862], ["C", 0.0, 0.8333, 0.4862], ["C", 0.0, 0.3333, 0.4862], ["Si", 0.1667, 0.6667, 0.444], ["Si", 0.3333, 0.0, 0.444], ["Si", 0.1667, 0.1667, 0.444], ["Si", 0.3333, 0.5, 0.444], ["Si", 0.5, 0.8333, 0.444], ["Si", 0.5, 0.3333, 0.444], ["Si", 0.6667, 0.6667, 0.444], ["Si", 0.8333, 0.0, 0.444], ["Si", 0.6667, 0.1667, 0.444], ["Si", 0.8333, 0.5, 0.444], ["Si", 0.0, 0.8333, 0.444], ["Si", 0.0, 0.3333, 0.444], ["C", 1.0, 0.5, 0.43], ["C", 0.1667, 0.8333, 0.43], ["C", 0.0, 0.0, 0.43], ["C", 0.1667, 0.3333, 0.43], ["C", 0.3333, 0.6667, 0.43], ["C", 0.3333, 0.1667, 0.43], ["C", 0.5, 0.5, 0.43], ["C", 0.6667, 0.8333, 0.43], ["C", 0.5, 1.0, 0.43], ["C", 0.6667, 0.3333, 0.43], ["C", 0.8333, 0.6667, 0.43], ["C", 0.8333, 0.1667, 0.43], ["Si", 1.0, 0.5, 0.3877], ["Si", 0.1667, 0.8333, 0.3877], ["Si", 0.0, 0.0, 0.3877], ["Si", 0.1667, 0.3333, 0.3877], ["Si", 0.3333, 0.6667, 0.3877], ["Si", 0.3333, 0.1667, 0.3877], ["Si", 0.5, 0.5, 0.3877], ["Si", 0.6667, 0.8333, 0.3877], ["Si", 0.5, 1.0, 0.3877], ["Si", 0.6667, 0.3333, 0.3877], ["Si", 0.8333, 0.6667, 0.3877], ["Si", 0.8333, 0.1667, 0.3877], ["C", 0.1667, 0.6667, 0.3736], ["C", 0.3333, 0.0, 0.3736], ["C", 0.1667, 0.1667, 0.3736], ["C", 0.3333, 0.5, 0.3736], ["C", 0.5, 0.8333, 0.3736], ["C", 0.5, 0.3333, 0.3736], ["C", 0.6667, 0.6667, 0.3736], ["C", 0.8333, 0.0, 0.3736], ["C", 0.6667, 0.1667, 0.3736], ["C", 0.8333, 0.5, 0.3736], ["C", 0.0, 0.8333, 0.3736], ["C", 0.0, 0.3333, 0.3736], ["H", 0.1667, 0.6667, 0.3496], ["H", 0.3333, 0.0, 0.3496], ["H", 0.1667, 0.1667, 0.3496], ["H", 0.3333, 0.5, 0.3496], ["H", 0.5, 0.8333, 0.3496], ["H", 0.5, 0.3333, 0.3496], ["H", 0.6667, 0.6667, 0.3496], ["H", 0.8333, 0.0, 0.3496], ["H", 0.6667, 0.1667, 0.3496], ["H", 0.8333, 0.5, 0.3496], ["H", 0.0, 0.8333, 0.3496], ["H", 0.0, 0.3333, 0.3496], ["Si", 0.0015, 0.5002, 0.0033], ["Si", 0.1726, 0.8382, 0.998], ["Si", 0.0079, 0.0039, 0.9975], ["Si", 0.1625, 0.3369, 0.9992], ["Si", 0.3331, 0.6662, 0.0006], ["Si", 0.3389, 0.174, 0.0011], ["Si", 0.502, 0.4991, 0.0003], ["Si", 0.6677, 0.8348, 0.9969], ["Si", 0.5078, 0.0054, 0.9986], ["Si", 0.6638, 0.3359, 0.0], ["Si", 0.8391, 0.6725, 0.9966], ["Si", 0.8391, 0.1745, 0.0014], ["C", 0.1683, 0.6709, 0.0143], ["C", 0.3384, 0.0041, 0.0127], ["C", 0.1691, 0.1712, 0.0129], ["C", 0.334, 0.4995, 0.0135], ["C", 0.5031, 0.8361, 0.0131], ["C", 0.5023, 0.336, 0.016], ["C", 0.6699, 0.67, 0.012], ["C", 0.8366, 0.002, 0.0117], ["C", 0.6698, 0.1713, 0.0138], ["C", 0.8328, 0.503, 0.013], ["C", 0.0048, 0.837, 0.0127], ["C", 0.002, 0.3355, 0.0168], ["Si", 0.1671, 0.6681, 0.0564], ["Si", 0.334, 0.0002, 0.0557], ["Si", 0.1667, 0.1674, 0.0558], ["Si", 0.3332, 0.4995, 0.056], ["Si", 0.5011, 0.834, 0.0557], ["Si", 0.5004, 0.3338, 0.0571], ["Si", 0.6676, 0.6678, 0.0553], ["Si", 0.8339, 0.9996, 0.0553], ["Si", 0.6669, 0.1675, 0.0563], ["Si", 0.8325, 0.5008, 0.0559], ["Si", 0.0008, 0.8338, 0.0554], ["Si", 0.0005, 0.3334, 0.0576], ["C", 0.1667, 0.5, 0.0703], ["C", 0.3333, 0.8333, 0.0703], ["C", 0.1667, 1.0, 0.0703], ["C", 0.3333, 0.3333, 0.0703], ["C", 0.5, 0.6667, 0.0703], ["C", 0.5, 0.1667, 0.0703], ["C", 0.6667, 0.5, 0.0703], ["C", 0.8333, 0.8333, 0.0703], ["C", 0.6667, 1.0, 0.0703], ["C", 0.8333, 0.3333, 0.0703], ["C", 0.0, 0.6667, 0.0703], ["C", 0.0, 0.1667, 0.0703], ["Si", 0.1667, 0.5, 0.1126], ["Si", 0.3333, 0.8333, 0.1126], ["Si", 0.1667, 1.0, 0.1126], ["Si", 0.3333, 0.3333, 0.1126], ["Si", 0.5, 0.6667, 0.1126], ["Si", 0.5, 0.1667, 0.1126], ["Si", 0.6667, 0.5, 0.1126], ["Si", 0.8333, 0.8333, 0.1126], ["Si", 0.6667, 1.0, 0.1126], ["Si", 0.8333, 0.3333, 0.1126], ["Si", 0.0, 0.6667, 0.1126], ["Si", 0.0, 0.1667, 0.1126], ["C", 0.1667, 0.6667, 0.1267], ["C", 0.3333, 0.0, 0.1267], ["C", 0.1667, 0.1667, 0.1267], ["C", 0.3333, 0.5, 0.1267], ["C", 0.5, 0.8333, 0.1267], ["C", 0.5, 0.3333, 0.1267], ["C", 0.6667, 0.6667, 0.1267], ["C", 0.8333, 0.0, 0.1267], ["C", 0.6667, 0.1667, 0.1267], ["C", 0.8333, 0.5, 0.1267], ["C", 0.0, 0.8333, 0.1267], ["C", 0.0, 0.3333, 0.1267], ["Si", 0.1667, 0.6667, 0.169], ["Si", 0.3333, 0.0, 0.169], ["Si", 0.1667, 0.1667, 0.169], ["Si", 0.3333, 0.5, 0.169], ["Si", 0.5, 0.8333, 0.169], ["Si", 0.5, 0.3333, 0.169], ["Si", 0.6667, 0.6667, 0.169], ["Si", 0.8333, 0.0, 0.169], ["Si", 0.6667, 0.1667, 0.169], ["Si", 0.8333, 0.5, 0.169], ["Si", 0.0, 0.8333, 0.169], ["Si", 0.0, 0.3333, 0.169], ["C", 1.0, 0.5, 0.1829], ["C", 0.1667, 0.8333, 0.1829], ["C", 0.0, 0.0, 0.1829], ["C", 0.1667, 0.3333, 0.1829], ["C", 0.3333, 0.6667, 0.1829], ["C", 0.3333, 0.1667, 0.1829], ["C", 0.5, 0.5, 0.1829], ["C", 0.6667, 0.8333, 0.1829], ["C", 0.5, 1.0, 0.1829], ["C", 0.6667, 0.3333, 0.1829], ["C", 0.8333, 0.6667, 0.1829], ["C", 0.8333, 0.1667, 0.1829], ["Si", 1.0, 0.5, 0.2253], ["Si", 0.1667, 0.8333, 0.2253], ["Si", 0.0, 0.0, 0.2253], ["Si", 0.1667, 0.3333, 0.2253], ["Si", 0.3333, 0.6667, 0.2253], ["Si", 0.3333, 0.1667, 0.2253], ["Si", 0.5, 0.5, 0.2253], ["Si", 0.6667, 0.8333, 0.2253], ["Si", 0.5, 1.0, 0.2253], ["Si", 0.6667, 0.3333, 0.2253], ["Si", 0.8333, 0.6667, 0.2253], ["Si", 0.8333, 0.1667, 0.2253], ["C", 0.1667, 0.6667, 0.2394], ["C", 0.3333, 0.0, 0.2394], ["C", 0.1667, 0.1667, 0.2394], ["C", 0.3333, 0.5, 0.2394], ["C", 0.5, 0.8333, 0.2394], ["C", 0.5, 0.3333, 0.2394], ["C", 0.6667, 0.6667, 0.2394], ["C", 0.8333, 0.0, 0.2394], ["C", 0.6667, 0.1667, 0.2394], ["C", 0.8333, 0.5, 0.2394], ["C", 0.0, 0.8333, 0.2394], ["C", 0.0, 0.3333, 0.2394], ["H", 0.1667, 0.6667, 0.2633], ["H", 0.3333, 0.0, 0.2633], ["H", 0.1667, 0.1667, 0.2633], ["H", 0.3333, 0.5, 0.2633], ["H", 0.5, 0.8333, 0.2633], ["H", 0.5, 0.3333, 0.2633], ["H", 0.6667, 0.6667, 0.2633], ["H", 0.8333, 0.0, 0.2633], ["H", 0.6667, 0.1667, 0.2633], ["H", 0.8333, 0.5, 0.2633], ["H", 0.0, 0.8333, 0.2633], ["H", 0.0, 0.3333, 0.2633], ["O", 0.1247, 0.3379, 0.9633], ["O", 0.248, 0.2425, 0.7903], ["Y", 0.9564, 0.2413, 0.8834], ["B", 0.0124, 0.6053, 0.8069], ["O", 0.7569, 0.0371, 0.902], ["O", 0.4944, 0.1048, 0.8301], ["Y", 0.7313, 0.7913, 0.7183], ["Y", 0.1881, 0.5273, 0.6787], ["Y", 0.935, 0.7399, 0.8627], ["B", 0.7139, 0.975, 0.6653], ["B", 0.8048, 0.4473, 0.8778], ["O", 0.537, 0.321, 0.8734], ["Y", 0.4674, 0.688, 0.7869], ["O", 0.2888, 0.5107, 0.8166], ["O", 0.6291, 0.3263, 0.9628], ["O", 0.6642, 0.8341, 0.9595], ["O", 0.026, 0.0085, 0.9608], ["O", 0.3958, 0.8447, 0.7729], ["O", 0.1838, 0.8443, 0.9608], ["O", 0.9715, 0.3575, 0.9234], ["O", 0.049, 0.1006, 0.8999], ["Y", 0.4541, 0.8128, 0.9351], ["O", 0.312, 0.1846, 0.6495], ["O", 0.6585, 0.5658, 0.6924], ["B", 0.2983, 0.6214, 0.8918], ["B", 0.1429, 0.1379, 0.8757], ["B", 0.9302, 0.1027, 0.761], ["O", 0.0336, 0.8351, 0.9072], ["O", 0.0091, 0.4718, 0.8058], ["O", 0.4368, 0.6528, 0.9003], ["O", 0.9347, 0.7767, 0.7082], ["O", 0.4932, 0.712, 0.7334], ["O", 0.5024, 0.4676, 0.9642], ["Y", 0.4713, 0.9278, 0.7265], ["Y", 0.7287, 0.9213, 0.8503], ["B", 0.3857, 0.8154, 0.6623], ["O", 0.5221, 0.5224, 0.6477], ["O", 0.3296, 0.4903, 0.7068], ["O", 0.93, 0.0662, 0.7905], ["Y", 0.9317, 0.8561, 0.7836], ["Y", 0.6618, 0.4746, 0.7668], ["B", 0.2081, 0.0985, 0.7833], ["O", 0.5829, 0.3771, 0.8074], ["O", 0.6779, 0.8502, 0.6476], ["O", 0.2805, 0.521, 0.7561], ["O", 0.4827, 0.3402, 0.9216], ["O", 0.0089, 0.2538, 0.755], ["O", 0.7887, 0.6463, 0.6479], ["Y", 0.996, 0.4627, 0.7549], ["Y", 0.2128, 0.0299, 0.9274], ["O", 0.4658, 0.9508, 0.6493], ["O", 0.1487, 0.0462, 0.7558], ["Y", 0.0662, 0.286, 0.8108], ["O", 0.3454, 0.6885, 0.645], ["O", 0.0916, 0.7174, 0.8262], ["O", 0.7469, 0.7636, 0.885], ["O", 0.7908, 0.111, 0.6511], ["Y", 0.019, 0.6459, 0.9324], ["Y", 0.8866, 0.5699, 0.6878], ["O", 0.7748, 0.4149, 0.7264], ["B", 0.1789, 0.1896, 0.6616], ["O", 0.001, 0.4803, 0.9669], ["O", 0.3569, 0.0347, 0.7066], ["O", 0.1848, 0.1826, 0.6928], ["Y", 0.7126, 0.2791, 0.8265], ["Y", 0.3856, 0.2421, 0.8334], ["B", 0.7153, 0.2781, 0.7409], ["O", 0.8555, 0.6818, 0.9602], ["O", 0.6575, 0.3373, 0.6528], ["O", 0.7017, 0.7004, 0.7671], ["Y", 0.6998, 0.1904, 0.9291], ["Y", 0.5667, 0.5411, 0.8922], ["O", 0.7548, 0.2926, 0.7704], ["O", 0.5298, 0.0145, 0.9619], ["O", 0.2453, 0.0995, 0.8756], ["O", 0.8671, 0.843, 0.8296], ["B", 0.4945, 0.336, 0.9539], ["O", 0.2193, 0.0148, 0.8049], ["O", 0.3614, 0.1998, 0.9641], ["O", 0.1455, 0.8246, 0.6511], ["O", 0.8242, 0.5417, 0.9005], ["O", 0.0003, 0.5037, 0.6502], ["O", 0.3258, 0.6595, 0.9648], ["O", 0.1718, 0.3169, 0.6493], ["O", 0.8706, 0.9943, 0.7409], ["B", 0.6506, 0.5773, 0.6628], ["O", 0.4257, 0.4772, 0.8536], ["O", 0.6277, 0.1627, 0.7246], ["O", 0.2368, 0.6914, 0.9056], ["O", 0.5264, 0.8254, 0.8269], ["B", 0.4944, 0.2491, 0.8997], ["O", 0.673, 0.9473, 0.6939], ["Y", 0.3441, 0.8933, 0.8164], ["Y", 0.1393, 0.9491, 0.6912], ["B", 0.0009, 0.3487, 0.9538], ["O", 0.4731, 0.1196, 0.9095], ["O", 0.9408, 0.6261, 0.782], ["B", 0.369, 0.5791, 0.7312], ["O", 0.1323, 0.2221, 0.8532], ["O", 0.859, 0.2103, 0.965], ["O", 0.7776, 0.308, 0.8812], ["O", 0.0459, 0.0452, 0.6499], ["O", 0.3397, 0.7777, 0.6902], ["O", 0.8527, 0.1713, 0.8383], ["O", 0.4728, 0.3462, 0.7372], ["B", 0.3206, 0.5078, 0.846], ["Y", 0.8525, 0.8974, 0.9265], ["O", 0.2331, 0.5272, 0.8676], ["Y", 0.2452, 0.2871, 0.7387], ["Y", 0.5073, 0.2556, 0.6961], ["O", 0.8204, 0.5029, 0.8493], ["O", 0.0596, 0.5524, 0.7112]]}, "structure_after_r2scan": {"lattice_angstrom": [[9.228, 5.328, 0.0], [-9.228, 5.328, 0.0], [0.0, 0.0, 44.71]], "sites_fractional": [["Si", 0.9964, 0.4976, 0.6139], ["Si", 0.1589, 0.8284, 0.615], ["Si", 0.0057, 0.0048, 0.6137], ["Si", 0.1635, 0.3273, 0.6125], ["Si", 0.3336, 0.6683, 0.6087], ["Si", 0.3304, 0.1684, 0.613], ["Si", 0.5002, 0.501, 0.6115], ["Si", 0.6686, 0.8346, 0.6113], ["Si", 0.4911, 0.9903, 0.6132], ["Si", 0.6626, 0.3307, 0.6167], ["Si", 0.8247, 0.6623, 0.6117], ["Si", 0.8234, 0.154, 0.6154], ["C", 0.1629, 0.6648, 0.5986], ["C", 0.3282, 0.9979, 0.6004], ["C", 0.1668, 0.1666, 0.5974], ["C", 0.3301, 0.4972, 0.5991], ["C", 0.5015, 0.8336, 0.5971], ["C", 0.4993, 0.3325, 0.5996], ["C", 0.6636, 0.667, 0.5974], ["C", 0.8364, 0.9999, 0.5988], ["C", 0.6608, 0.1621, 0.6015], ["C", 0.8295, 0.4965, 0.5999], ["C", 0.9948, 0.8314, 0.6003], ["C", 0.9938, 0.327, 0.6013], ["Si", 0.1651, 0.6666, 0.5566], ["Si", 0.3323, 0.9996, 0.5573], ["Si", 0.1665, 0.1665, 0.5561], ["Si", 0.3326, 0.4987, 0.5563], ["Si", 0.5009, 0.8341, 0.5557], ["Si", 0.5003, 0.3328, 0.5571], ["Si", 0.6663, 0.667, 0.5559], ["Si", 0.8346, 0.0004, 0.5567], ["Si", 0.6655, 0.166, 0.5578], ["Si", 0.8324, 0.4988, 0.5572], ["Si", 0.999, 0.8331, 0.5572], ["Si", 0.9981, 0.3314, 0.5576], ["C", 0.1667, 0.5, 0.5427], ["C", 0.3333, 0.8333, 0.5427], ["C", 0.1667, 1.0, 0.5427], ["C", 0.3333, 0.3333, 0.5427], ["C", 0.5, 0.6667, 0.5427], ["C", 0.5, 0.1667, 0.5427], ["C", 0.6667, 0.5, 0.5427], ["C", 0.8333, 0.8333, 0.5427], ["C", 0.6667, 1.0, 0.5427], ["C", 0.8333, 0.3333, 0.5427], ["C", 0.0, 0.6667, 0.5427], ["C", 0.0, 0.1667, 0.5427], ["Si", 0.1667, 0.5, 0.5003], ["Si", 0.3333, 0.8333, 0.5003], ["Si", 0.1667, 1.0, 0.5003], ["Si", 0.3333, 0.3333, 0.5003], ["Si", 0.5, 0.6667, 0.5003], ["Si", 0.5, 0.1667, 0.5003], ["Si", 0.6667, 0.5, 0.5003], ["Si", 0.8333, 0.8333, 0.5003], ["Si", 0.6667, 1.0, 0.5003], ["Si", 0.8333, 0.3333, 0.5003], ["Si", 0.0, 0.6667, 0.5003], ["Si", 0.0, 0.1667, 0.5003], ["C", 0.1667, 0.6667, 0.4862], ["C", 0.3333, 0.0, 0.4862], ["C", 0.1667, 0.1667, 0.4862], ["C", 0.3333, 0.5, 0.4862], ["C", 0.5, 0.8333, 0.4862], ["C", 0.5, 0.3333, 0.4862], ["C", 0.6667, 0.6667, 0.4862], ["C", 0.8333, 0.0, 0.4862], ["C", 0.6667, 0.1667, 0.4862], ["C", 0.8333, 0.5, 0.4862], ["C", 0.0, 0.8333, 0.4862], ["C", 0.0, 0.3333, 0.4862], ["Si", 0.1667, 0.6667, 0.444], ["Si", 0.3333, 0.0, 0.444], ["Si", 0.1667, 0.1667, 0.444], ["Si", 0.3333, 0.5, 0.444], ["Si", 0.5, 0.8333, 0.444], ["Si", 0.5, 0.3333, 0.444], ["Si", 0.6667, 0.6667, 0.444], ["Si", 0.8333, 0.0, 0.444], ["Si", 0.6667, 0.1667, 0.444], ["Si", 0.8333, 0.5, 0.444], ["Si", 0.0, 0.8333, 0.444], ["Si", 0.0, 0.3333, 0.444], ["C", 1.0, 0.5, 0.43], ["C", 0.1667, 0.8333, 0.43], ["C", 0.0, 0.0, 0.43], ["C", 0.1667, 0.3333, 0.43], ["C", 0.3333, 0.6667, 0.43], ["C", 0.3333, 0.1667, 0.43], ["C", 0.5, 0.5, 0.43], ["C", 0.6667, 0.8333, 0.43], ["C", 0.5, 1.0, 0.43], ["C", 0.6667, 0.3333, 0.43], ["C", 0.8333, 0.6667, 0.43], ["C", 0.8333, 0.1667, 0.43], ["Si", 1.0, 0.5, 0.3877], ["Si", 0.1667, 0.8333, 0.3877], ["Si", 0.0, 0.0, 0.3877], ["Si", 0.1667, 0.3333, 0.3877], ["Si", 0.3333, 0.6667, 0.3877], ["Si", 0.3333, 0.1667, 0.3877], ["Si", 0.5, 0.5, 0.3877], ["Si", 0.6667, 0.8333, 0.3877], ["Si", 0.5, 1.0, 0.3877], ["Si", 0.6667, 0.3333, 0.3877], ["Si", 0.8333, 0.6667, 0.3877], ["Si", 0.8333, 0.1667, 0.3877], ["C", 0.1667, 0.6667, 0.3736], ["C", 0.3333, 0.0, 0.3736], ["C", 0.1667, 0.1667, 0.3736], ["C", 0.3333, 0.5, 0.3736], ["C", 0.5, 0.8333, 0.3736], ["C", 0.5, 0.3333, 0.3736], ["C", 0.6667, 0.6667, 0.3736], ["C", 0.8333, 0.0, 0.3736], ["C", 0.6667, 0.1667, 0.3736], ["C", 0.8333, 0.5, 0.3736], ["C", 0.0, 0.8333, 0.3736], ["C", 0.0, 0.3333, 0.3736], ["H", 0.1667, 0.6667, 0.3496], ["H", 0.3333, 0.0, 0.3496], ["H", 0.1667, 0.1667, 0.3496], ["H", 0.3333, 0.5, 0.3496], ["H", 0.5, 0.8333, 0.3496], ["H", 0.5, 0.3333, 0.3496], ["H", 0.6667, 0.6667, 0.3496], ["H", 0.8333, 0.0, 0.3496], ["H", 0.6667, 0.1667, 0.3496], ["H", 0.8333, 0.5, 0.3496], ["H", 0.0, 0.8333, 0.3496], ["H", 0.0, 0.3333, 0.3496], ["Si", 0.001, 0.4986, 0.0036], ["Si", 0.1718, 0.8364, 0.9985], ["Si", 0.0071, 0.0023, 0.9979], ["Si", 0.1627, 0.3356, 0.9997], ["Si", 0.3333, 0.6652, 0.0007], ["Si", 0.3383, 0.172, 0.0016], ["Si", 0.5015, 0.4971, 0.0001], ["Si", 0.6675, 0.8332, 0.9972], ["Si", 0.5075, 0.0033, 0.9989], ["Si", 0.6636, 0.3339, 0.0004], ["Si", 0.8388, 0.6702, 0.9972], ["Si", 0.8386, 0.1728, 0.0019], ["C", 0.168, 0.6693, 0.0144], ["C", 0.3381, 0.0026, 0.0128], ["C", 0.1688, 0.1698, 0.0131], ["C", 0.3344, 0.4986, 0.0135], ["C", 0.5029, 0.8346, 0.0133], ["C", 0.502, 0.3347, 0.0161], ["C", 0.6693, 0.668, 0.012], ["C", 0.8363, 0.0008, 0.0118], ["C", 0.6693, 0.1696, 0.014], ["C", 0.8326, 0.5013, 0.0133], ["C", 0.0042, 0.8356, 0.013], ["C", 0.0017, 0.3343, 0.017], ["Si", 0.1669, 0.6678, 0.0564], ["Si", 0.334, 0.9999, 0.0558], ["Si", 0.1666, 0.1671, 0.0559], ["Si", 0.3334, 0.4992, 0.056], ["Si", 0.5009, 0.8336, 0.0557], ["Si", 0.5004, 0.3336, 0.0571], ["Si", 0.6673, 0.6672, 0.0552], ["Si", 0.8337, 0.9993, 0.0554], ["Si", 0.6667, 0.1671, 0.0563], ["Si", 0.8324, 0.5003, 0.056], ["Si", 0.0006, 0.8335, 0.0554], ["Si", 0.0004, 0.3332, 0.0577], ["C", 0.1667, 0.5, 0.0703], ["C", 0.3333, 0.8333, 0.0703], ["C", 0.1667, 1.0, 0.0703], ["C", 0.3333, 0.3333, 0.0703], ["C", 0.5, 0.6667, 0.0703], ["C", 0.5, 0.1667, 0.0703], ["C", 0.6667, 0.5, 0.0703], ["C", 0.8333, 0.8333, 0.0703], ["C", 0.6667, 1.0, 0.0703], ["C", 0.8333, 0.3333, 0.0703], ["C", 0.0, 0.6667, 0.0703], ["C", 0.0, 0.1667, 0.0703], ["Si", 0.1667, 0.5, 0.1126], ["Si", 0.3333, 0.8333, 0.1126], ["Si", 0.1667, 1.0, 0.1126], ["Si", 0.3333, 0.3333, 0.1126], ["Si", 0.5, 0.6667, 0.1126], ["Si", 0.5, 0.1667, 0.1126], ["Si", 0.6667, 0.5, 0.1126], ["Si", 0.8333, 0.8333, 0.1126], ["Si", 0.6667, 1.0, 0.1126], ["Si", 0.8333, 0.3333, 0.1126], ["Si", 0.0, 0.6667, 0.1126], ["Si", 0.0, 0.1667, 0.1126], ["C", 0.1667, 0.6667, 0.1267], ["C", 0.3333, 0.0, 0.1267], ["C", 0.1667, 0.1667, 0.1267], ["C", 0.3333, 0.5, 0.1267], ["C", 0.5, 0.8333, 0.1267], ["C", 0.5, 0.3333, 0.1267], ["C", 0.6667, 0.6667, 0.1267], ["C", 0.8333, 0.0, 0.1267], ["C", 0.6667, 0.1667, 0.1267], ["C", 0.8333, 0.5, 0.1267], ["C", 0.0, 0.8333, 0.1267], ["C", 0.0, 0.3333, 0.1267], ["Si", 0.1667, 0.6667, 0.169], ["Si", 0.3333, 0.0, 0.169], ["Si", 0.1667, 0.1667, 0.169], ["Si", 0.3333, 0.5, 0.169], ["Si", 0.5, 0.8333, 0.169], ["Si", 0.5, 0.3333, 0.169], ["Si", 0.6667, 0.6667, 0.169], ["Si", 0.8333, 0.0, 0.169], ["Si", 0.6667, 0.1667, 0.169], ["Si", 0.8333, 0.5, 0.169], ["Si", 0.0, 0.8333, 0.169], ["Si", 0.0, 0.3333, 0.169], ["C", 1.0, 0.5, 0.1829], ["C", 0.1667, 0.8333, 0.1829], ["C", 0.0, 0.0, 0.1829], ["C", 0.1667, 0.3333, 0.1829], ["C", 0.3333, 0.6667, 0.1829], ["C", 0.3333, 0.1667, 0.1829], ["C", 0.5, 0.5, 0.1829], ["C", 0.6667, 0.8333, 0.1829], ["C", 0.5, 1.0, 0.1829], ["C", 0.6667, 0.3333, 0.1829], ["C", 0.8333, 0.6667, 0.1829], ["C", 0.8333, 0.1667, 0.1829], ["Si", 1.0, 0.5, 0.2253], ["Si", 0.1667, 0.8333, 0.2253], ["Si", 0.0, 0.0, 0.2253], ["Si", 0.1667, 0.3333, 0.2253], ["Si", 0.3333, 0.6667, 0.2253], ["Si", 0.3333, 0.1667, 0.2253], ["Si", 0.5, 0.5, 0.2253], ["Si", 0.6667, 0.8333, 0.2253], ["Si", 0.5, 1.0, 0.2253], ["Si", 0.6667, 0.3333, 0.2253], ["Si", 0.8333, 0.6667, 0.2253], ["Si", 0.8333, 0.1667, 0.2253], ["C", 0.1667, 0.6667, 0.2394], ["C", 0.3333, 0.0, 0.2394], ["C", 0.1667, 0.1667, 0.2394], ["C", 0.3333, 0.5, 0.2394], ["C", 0.5, 0.8333, 0.2394], ["C", 0.5, 0.3333, 0.2394], ["C", 0.6667, 0.6667, 0.2394], ["C", 0.8333, 0.0, 0.2394], ["C", 0.6667, 0.1667, 0.2394], ["C", 0.8333, 0.5, 0.2394], ["C", 0.0, 0.8333, 0.2394], ["C", 0.0, 0.3333, 0.2394], ["H", 0.1667, 0.6667, 0.2633], ["H", 0.3333, 0.0, 0.2633], ["H", 0.1667, 0.1667, 0.2633], ["H", 0.3333, 0.5, 0.2633], ["H", 0.5, 0.8333, 0.2633], ["H", 0.5, 0.3333, 0.2633], ["H", 0.6667, 0.6667, 0.2633], ["H", 0.8333, 0.0, 0.2633], ["H", 0.6667, 0.1667, 0.2633], ["H", 0.8333, 0.5, 0.2633], ["H", 0.0, 0.8333, 0.2633], ["H", 0.0, 0.3333, 0.2633], ["O", 0.125, 0.3363, 0.9639], ["O", 0.2494, 0.2356, 0.7909], ["Y", 0.9645, 0.2418, 0.8839], ["B", 0.0158, 0.5994, 0.8067], ["O", 0.7649, 0.0363, 0.9024], ["O", 0.5014, 0.099, 0.8316], ["Y", 0.7288, 0.7826, 0.7179], ["Y", 0.1871, 0.521, 0.6784], ["Y", 0.9385, 0.7353, 0.8628], ["B", 0.716, 0.9731, 0.6656], ["B", 0.8075, 0.4428, 0.8782], ["O", 0.5444, 0.317, 0.8737], ["Y", 0.4718, 0.6817, 0.7875], ["O", 0.2931, 0.5077, 0.8182], ["O", 0.6287, 0.3222, 0.9631], ["O", 0.6654, 0.8331, 0.9598], ["O", 0.0247, 0.005, 0.9612], ["O", 0.4036, 0.8415, 0.7735], ["O", 0.1825, 0.8416, 0.9613], ["O", 0.9726, 0.3546, 0.9238], ["O", 0.0571, 0.1018, 0.9009], ["Y", 0.4546, 0.8107, 0.935], ["O", 0.3126, 0.1811, 0.6499], ["O", 0.6559, 0.5567, 0.6927], ["B", 0.298, 0.6129, 0.8925], ["B", 0.1485, 0.1349, 0.8763], ["B", 0.9276, 0.0926, 0.7619], ["O", 0.0335, 0.8317, 0.9075], ["O", 0.0115, 0.4651, 0.8056], ["O", 0.4375, 0.6467, 0.9009], ["O", 0.9326, 0.7669, 0.7086], ["O", 0.4913, 0.7035, 0.7334], ["O", 0.5019, 0.4635, 0.9641], ["Y", 0.4686, 0.9213, 0.7267], ["Y", 0.7371, 0.9197, 0.8499], ["B", 0.3852, 0.8112, 0.6624], ["O", 0.5206, 0.5186, 0.6481], ["O", 0.3218, 0.4803, 0.7077], ["O", 0.927, 0.0577, 0.7915], ["Y", 0.9288, 0.8462, 0.7829], ["Y", 0.6579, 0.4642, 0.7667], ["B", 0.2112, 0.0914, 0.7846], ["O", 0.5863, 0.3705, 0.8079], ["O", 0.678, 0.8479, 0.6481], ["O", 0.2857, 0.5113, 0.7577], ["O", 0.4814, 0.3323, 0.9216], ["O", 0.0072, 0.2435, 0.7557], ["O", 0.788, 0.6428, 0.6485], ["Y", 0.9898, 0.4514, 0.7548], ["Y", 0.2126, 0.0271, 0.9284], ["O", 0.4652, 0.9476, 0.6499], ["O", 0.1444, 0.034, 0.7579], ["Y", 0.07, 0.2803, 0.8109], ["O", 0.3459, 0.6847, 0.6453], ["O", 0.0957, 0.7114, 0.8261], ["O", 0.7501, 0.7602, 0.8847], ["O", 0.792, 0.1095, 0.6517], ["Y", 0.0181, 0.6435, 0.9331], ["Y", 0.8829, 0.559, 0.6875], ["O", 0.7741, 0.408, 0.727], ["B", 0.1781, 0.1843, 0.6618], ["O", 0.0004, 0.4781, 0.9672], ["O", 0.3501, 0.0256, 0.7073], ["O", 0.1843, 0.1754, 0.6931], ["Y", 0.7178, 0.2746, 0.8272], ["Y", 0.39, 0.2359, 0.8341], ["B", 0.7117, 0.2695, 0.7407], ["O", 0.8564, 0.6774, 0.9609], ["O", 0.6569, 0.3358, 0.6532], ["O", 0.698, 0.6897, 0.7673], ["Y", 0.7037, 0.1872, 0.9292], ["Y", 0.5702, 0.5372, 0.893], ["O", 0.7514, 0.2811, 0.7702], ["O", 0.5311, 0.0104, 0.9623], ["O", 0.2525, 0.0984, 0.8768], ["O", 0.872, 0.8369, 0.8294], ["B", 0.4942, 0.3314, 0.954], ["O", 0.2331, 0.0146, 0.8062], ["O", 0.3609, 0.196, 0.9645], ["O", 0.1463, 0.8196, 0.6511], ["O", 0.8237, 0.5363, 0.901], ["O", 0.9998, 0.5003, 0.6504], ["O", 0.3279, 0.6602, 0.9649], ["O", 0.1706, 0.312, 0.6498], ["O", 0.8681, 0.9814, 0.7423], ["B", 0.6492, 0.5707, 0.663], ["O", 0.4258, 0.467, 0.8551], ["O", 0.6212, 0.156, 0.7243], ["O", 0.2374, 0.6855, 0.9056], ["O", 0.533, 0.8199, 0.8273], ["B", 0.4965, 0.2425, 0.8997], ["O", 0.6779, 0.9456, 0.6945], ["Y", 0.3522, 0.8889, 0.8172], ["Y", 0.135, 0.9402, 0.6904], ["B", 0.0013, 0.3467, 0.9543], ["O", 0.4776, 0.1139, 0.9095], ["O", 0.9403, 0.6178, 0.7823], ["B", 0.3673, 0.5698, 0.732], ["O", 0.1354, 0.2139, 0.8531], ["O", 0.8593, 0.2092, 0.9655], ["O", 0.7832, 0.3045, 0.8816], ["O", 0.0461, 0.0404, 0.6501], ["O", 0.3403, 0.7728, 0.6905], ["O", 0.8601, 0.1705, 0.8388], ["O", 0.4686, 0.3348, 0.7372], ["B", 0.3215, 0.4985, 0.8474], ["Y", 0.853, 0.8953, 0.9267], ["O", 0.2306, 0.5113, 0.8695], ["Y", 0.2418, 0.2766, 0.7391], ["Y", 0.4989, 0.246, 0.6953], ["O", 0.8258, 0.4992, 0.8497], ["O", 0.0576, 0.5422, 0.7114]]}, "definitions": "The barrier for holes is the channel's valence edge less the insulator's, and that for electrons is the insulator's conduction edge less the channel's. By our own rule, the glass's valence edge passes over one filled level for every 20 anions, which in oxides usually puts it 0.2 to 0.7 eV under the highest, and with nitrogen can put it further. Its conduction edge passes over up to as many empty levels that are spread over fewer than ten atoms.", "run_times": ["r²SCAN and HSE06 on the channel's crystal (8 atoms): 8 s on 16 vCPUs (Intel Xeon).", "melt, quench and vibrations of the glass with PET-MAD, 6 runs (110 atoms): 1,364 to 1,529 s each on 4 vCPUs (Intel Xeon).", "r²SCAN relaxation of the glass in the DFT code, 6 runs (110 atoms): 277 to 984 s each on 16 vCPUs (AMD EPYC, Intel Xeon).", "levels of the glass in the DFT code, once with HSE06 and twice with dielectric-dependent PBE0, 6 runs (110 atoms): 266 to 336 s each on 16 vCPUs (AMD EPYC).", "melt and quench of the insulator on the channel with PET-MAD, 10 runs (280 atoms): 741 to 1,425 s each on 16 vCPUs (AMD EPYC).", "r²SCAN relaxation of the stack in the DFT code, 10 runs (376 atoms): 195 to 433 s each on 16 vCPUs (AMD EPYC, Intel Xeon)."]}